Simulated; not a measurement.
{"formula": "LuAlSi", "space_group": "Cmcm", "property": "electron–phonon coupling and superconductivity", "method": {"name": "Harmonic phonons and their coupling to the electrons by linear response in r²SCAN, without spin–orbit coupling, and then the isotropic Eliashberg equations, with an assumed μ* of 0.13, the conventional value (arXiv:cond-mat/9604124), which we take at the phonons' root mean square energy", "program": "dft", "known_error": "In our tests on 39 superconductors it gave 0.3 to 5.5 times the measured transition temperature, and typically 1.3 times, on 20 its λ was typically 1.5 times the value inferred from experiment, and a few metals that hardly superconduct, or don't, got transitions of up to 12 K."}, "notes": ["The mesh of phonons stands for a supercell 11 Å wide. The electrons' smearing of 0.4 eV, with which the phonons were calculated, can hide a weak charge-density wave. For the sums over the Fermi surface, the phonons and their coupling were interpolated onto a much denser mesh.", "With an eighth of the points on the mesh for the Fermi surface, λ comes out within 1%. The full mesh's density of states is within 3% of the converged one. The phonons' own mesh wasn't refined. At q = (0, 0, 0.5), q = (0, 1, 0.5) and q = (0.5, 0.5, 0) in the reciprocal axes of the cell that is given, where a distortion would double the primitive cell, the phonons are merely interpolated, so an instability there could be missed.", "A transition temperature of zero means that none was found down to 0.1 K."], "structure": {"cell": {"a": 3.941, "b": 9.996, "c": 5.586}, "sites": [["Lu", "4c", 0, 0.305, 0.25], ["Al", "4a", 0, 0, 0], ["Si", "4c", 0, 0.6019, 0.25]], "relaxed_in": "r²SCAN", "starting_structure": "a calculated one from the Materials Project"}, "values": {"electron_phonon_coupling_lambda": 0.27, "lambda_by_the_element_that_moves": {"Lu": 0.11, "Al": 0.08, "Si": 0.08}, "three_lowest_branches_share_of_lambda_percent": 24, "most_strongly_coupled_share_of_the_zone_that_gives_half_of_lambda_percent": 42, "superconducting_temperature_K": 0.0, "superconducting_temperature_at_other_mu_star_K": {"0.10": 0, "0.16": 0}, "superconducting_temperature_anisotropic_K": 0.0, "sommerfeld_coefficient_with_phonon_enhancement_mJ_per_K2_per_mol_of_formula_units": 2.3, "states_of_both_spins_at_fermi_level_per_eV_per_atom": 0.26, "plasma_energy_eV": 4.5, "root_mean_square_fermi_speed_1e6_m_per_s": 0.74, "coupling_weighted_logarithmic_mean_phonon_energy_meV": 21, "coupling_weighted_root_mean_square_phonon_energy_meV": 27, "lambda_times_mean_square_phonon_energy_meV2": 200, "phonon_energy_below_which_half_of_lambda_lies_meV": 26, "highest_phonon_energy_meV": 47}, "ground_state": {"method": "r²SCAN", "program": "dft", "energy_above_hull_meV_per_atom": 0, "magnetic_order": "none"}, "run_times": {"this_property": ["r²SCAN single point, 2 runs (6 atoms): 9 s (80 k-points) and 17 s (800 k-points) on 4 vCPUs (Intel Xeon).", "r²SCAN relaxation (6 atoms, 384 k-points, 4 steps): 14 s on 4 vCPUs (Intel Xeon).", "r²SCAN DFPT electron–phonon coupling with its ground state, Boltzmann resistivity and Eliashberg equations (6 atoms, 324 k-points, 12-point q-mesh, 6,144-point fine k- and q-mesh): 38 min on 60 vCPUs (Intel Xeon).", "Together these used 38 vCPU-hours."]}}